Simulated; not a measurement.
{"material": "Au(001) on Ta₂C(0001) (anti-CdI₂ structure)", "family": "metal films on conducting carbides and nitrides", "design": {"metal": "Au(001)", "substrate": "Ta2C(0001)"}, "interface": "Au(001) on Ta₂C(0001) (anti-CdI₂ structure)", "metal_structure": "fcc", "model": "A clean film on a clean face, at 0 K. It is strained to a common cell with at least six of its atoms to a layer, and never to a smaller one or a multiple of that, even where the two lattices match, so it usually meets the face at many different sites. The work of adhesion is the work to part them, or twice the metal's surface energy if that is less. The contact angle follows from it by the Young–Dupré equation.", "method": "r²SCAN+rVV10 with PAW at 450 eV, in the DFT code. The learned potential PET-MAD searched for the face's reconstruction and the film's placing, and DFT relaxed the lowest that it found, with the ceramic's lower half held and the film's outer layers rigid. There is no dipole correction. Each material's crystal and surface energy, and an insulator's band edges, were calculated once beforehand, and aren't among this design's timed runs.", "check_against_measurements": {"summary": "The work of adhesion was compared with published wetting, mostly read at second hand (Samsonov 1980, Xiao 1996, Nicholas 1998, Frage 2002, and others). Nearly all is of liquid drops, whose works were divided by 0.78, the median ratio of the liquids' measured tensions to the calculated surface energies. Only six pairs on these crystals were scored, too few for a verdict. Changes between Ag, Cu, Co and Ni on TiN were 0.89 J/m² off, against 1.68 for predicting none. The one change of substrate was 2.7 J/m² off, against a single doubtful angle for Co on ZrN, so the least change is supported only for a change of metal. On TiN and TiC, Ag, Cu, Co and Sn came out 0.5 to 1.2 J/m² too high. Pairs that reacted in the laboratory or were disputed were left out, though some are allowed here, such as Co on TiC. The angle was not scored, and the height is unchecked. Those six are all on the rock salt structure. Two that were found later, Cu on Mo₂C and Ag on Ti₂SnC, were missed by 0.1 and 0.2 J/m². The second was calculated to wet fully, so its value is just twice silver's surface energy. The other structures are unchecked, as are films of Sb, Bi and compounds.", "properties": {"work of adhesion": {"bar": "missed, with an error in a change of 1.30 J/m² where at most 0.45 was allowed, on 4 independent changes where 8 were needed", "least_change_taken_as_resolved": "1.5 J/m²"}}}, "caution": "Some of these results are doubtful; see the notes after them.", "work_of_adhesion_J_per_m2": 2.79, "work_to_part_J_per_m2": 4.41, "work_to_part_before_sides_relax_J_per_m2": 4.88, "work_to_part_by_PET_MAD_J_per_m2": 3.8, "given_back_as_sides_relax_J_per_m2": {"film": 0.46, "ceramic": 0.01}, "contact_angle_degrees": 0, "metal_surface_energy_J_per_m2": 1.39, "ceramic_surface_energy_mean_of_both_faces_J_per_m2": 3.41, "first_layer_above_highest_ceramic_atom_angstrom": 2.13, "first_layer_to_nearest_ceramic_atom": {"Au–Ta": {"least_angstrom": 2.74, "mean_angstrom": 2.78, "film_atoms": 12, "film_atoms_near_the_least": 12, "near_means_within_angstrom": 0.35}, "Au–C": {"least_angstrom": 3.74, "mean_angstrom": 3.8, "film_atoms": 12, "film_atoms_near_the_least": 12, "near_means_within_angstrom": 0.35}}, "in_the_top_angstrom_of_a_cell_of_the_bare_face": "1 Ta", "area_angstrom2": 100.1, "film_principal_strains": [0.0306, -0.0376], "angle_as_laid_between_film_shortest_in_plane_bond_and_face_shortest_repeat_degrees": 13.9, "k_mesh": [3, 3, 1], "crystals": ["Ta₂C is indexed in P-3m1, with a = 3.103 Å, c = 4.933 Å, as DFT relaxed it. It started from the Crystallography Open Database's entry 8101059, which PET-MAD relaxed first."], "structure_relaxed_by_PET_MAD": {"cell_angstrom": [[-4.654, -8.061, 0.0], [10.86, -2.687, 0.0], [0.0, 0.0, 27.187]], "elements": ["Ta", "Ta", "Ta", "Ta", "Ta", "Ta", "Ta", "Ta", "Ta", "Ta", "Ta", "Ta", "C", "C", "C", "C", "C", "C", "C", "C", "C", "C", "C", "C", "Ta", "Ta", "Ta", "Ta", "Ta", "Ta", "Ta", "Ta", "Ta", "Ta", "Ta", "Ta", "Ta", "Ta", "Ta", "Ta", "Ta", "Ta", "Ta", "Ta", "Ta", "Ta", "Ta", "Ta", "C", "C", "C", "C", "C", "C", "C", "C", "C", "C", "C", "C", "Ta", "Ta", "Ta", "Ta", "Ta", "Ta", "Ta", "Ta", "Ta", "Ta", "Ta", "Ta", "Au", "Au", "Au", "Au", "Au", "Au", "Au", "Au", "Au", "Au", "Au", "Au", "Au", "Au", "Au", "Au", "Au", "Au", "Au", "Au", "Au", "Au", "Au", "Au", "Au", "Au", "Au", "Au", "Au", "Au", "Au", "Au", "Au", "Au", "Au", "Au", "Au", "Au", "Au", "Au", "Au", "Au", "Au", "Au", "Au", "Au", "Au", "Au"], "positions_angstrom": [[3.104, -7.166, 5.5], [0.001, -7.166, 5.5], [-3.101, -7.166, 5.5], [4.656, -4.479, 5.5], [1.553, -4.479, 5.5], [-1.55, -4.479, 5.5], [6.207, -7.166, 5.5], [6.207, -1.792, 5.5], [3.104, -1.792, 5.5], [0.001, -1.792, 5.5], [7.758, -4.479, 5.5], [4.656, -9.854, 5.5], [4.655, -8.062, 6.71], [1.552, -8.062, 6.71], [-1.551, -8.062, 6.71], [6.206, -5.375, 6.71], [3.104, -5.375, 6.71], [0.001, -5.375, 6.71], [-3.102, -5.375, 6.71], [7.758, -2.688, 6.71], [4.655, -2.688, 6.71], [1.552, -2.688, 6.71], [-1.551, -2.688, 6.71], [0.001, -0.0, 6.71], [1.551, -6.27, 7.956], [-1.551, -6.27, 7.956], [6.206, -8.957, 7.956], [3.103, -3.583, 7.956], [0.0, -3.583, 7.956], [7.757, -6.27, 7.956], [4.654, -6.27, 7.956], [0.0, -8.957, 7.956], [1.551, -0.896, 7.956], [9.308, -3.583, 7.956], [6.206, -3.583, 7.956], [3.103, -8.957, 7.956], [3.099, -7.166, 10.406], [0.005, -7.162, 10.415], [-3.091, -7.165, 10.41], [4.651, -4.477, 10.408], [1.553, -4.473, 10.413], [-1.545, -4.477, 10.407], [6.205, -7.168, 10.402], [6.205, -1.79, 10.413], [3.111, -1.786, 10.417], [0.01, -1.789, 10.41], [7.756, -4.48, 10.406], [4.657, -9.855, 10.406], [4.652, -8.072, 11.646], [1.552, -8.063, 11.658], [-1.533, -8.054, 11.665], [6.198, -5.378, 11.648], [3.094, -5.371, 11.656], [0.005, -5.368, 11.66], [7.766, -8.064, 11.647], [7.762, -2.691, 11.651], [4.657, -2.681, 11.661], [1.562, -2.677, 11.662], [9.314, -5.372, 11.648], [6.223, -10.748, 11.649], [1.544, -6.278, 12.905], [-1.541, -6.262, 12.91], [6.215, -8.957, 12.881], [3.109, -3.574, 12.9], [0.008, -3.57, 12.893], [7.758, -6.273, 12.867], [4.635, -6.283, 12.867], [0.008, -8.95, 12.928], [1.577, -0.881, 12.905], [9.328, -3.574, 12.878], [6.203, -3.581, 12.885], [3.096, -8.963, 12.894], [3.154, -12.545, 15.004], [4.672, -9.845, 15.042], [1.502, -15.204, 15.017], [6.264, -12.494, 15.056], [7.749, -9.79, 15.095], [4.643, -15.144, 15.054], [9.355, -12.569, 15.113], [10.826, -9.828, 15.138], [7.77, -15.226, 15.049], [1.582, -9.935, 15.111], [13.896, -9.916, 15.092], [10.876, -15.316, 15.035], [2.614, -12.366, 17.588], [3.423, -9.422, 17.466], [4.301, -6.444, 17.404], [5.26, -13.249, 17.447], [6.109, -10.345, 17.418], [6.939, -7.39, 17.556], [8.041, -13.715, 17.419], [8.855, -10.921, 17.433], [9.632, -8.143, 17.506], [10.817, -14.189, 17.477], [11.589, -11.397, 17.463], [12.39, -8.628, 17.425], [4.457, -11.308, 19.636], [5.104, -8.397, 19.636], [1.096, -13.548, 19.636], [7.172, -11.98, 19.636], [7.819, -9.069, 19.636], [3.811, -14.219, 19.636], [9.887, -12.652, 19.636], [10.534, -9.741, 19.636], [6.526, -14.891, 19.636], [1.742, -10.636, 19.636], [13.249, -10.413, 19.636], [9.241, -15.563, 19.636], [2.777, -12.428, 21.687], [3.423, -9.517, 21.687], [4.069, -6.606, 21.687], [5.492, -13.1, 21.687], [6.138, -10.189, 21.687], [6.784, -7.278, 21.687], [8.206, -13.772, 21.687], [8.853, -10.86, 21.687], [9.499, -7.95, 21.687], [10.922, -14.443, 21.687], [11.568, -11.532, 21.687], [12.214, -8.621, 21.687]]}, "structure_relaxed_by_DFT": {"cell_angstrom": [[-4.654, -8.061, 0.0], [10.86, -2.687, 0.0], [0.0, 0.0, 27.187]], "elements": ["Ta", "Ta", "Ta", "Ta", "Ta", "Ta", "Ta", "Ta", "Ta", "Ta", "Ta", "Ta", "C", "C", "C", "C", "C", "C", "C", "C", "C", "C", "C", "C", "Ta", "Ta", "Ta", "Ta", "Ta", "Ta", "Ta", "Ta", "Ta", "Ta", "Ta", "Ta", "Ta", "Ta", "Ta", "Ta", "Ta", "Ta", "Ta", "Ta", "Ta", "Ta", "Ta", "Ta", "C", "C", "C", "C", "C", "C", "C", "C", "C", "C", "C", "C", "Ta", "Ta", "Ta", "Ta", "Ta", "Ta", "Ta", "Ta", "Ta", "Ta", "Ta", "Ta", "Au", "Au", "Au", "Au", "Au", "Au", "Au", "Au", "Au", "Au", "Au", "Au", "Au", "Au", "Au", "Au", "Au", "Au", "Au", "Au", "Au", "Au", "Au", "Au", "Au", "Au", "Au", "Au", "Au", "Au", "Au", "Au", "Au", "Au", "Au", "Au", "Au", "Au", "Au", "Au", "Au", "Au", "Au", "Au", "Au", "Au", "Au", "Au"], "positions_angstrom": [[3.104, -7.166, 5.5], [0.001, -7.166, 5.5], [-3.101, -7.166, 5.5], [4.656, -4.479, 5.5], [1.553, -4.479, 5.5], [-1.55, -4.479, 5.5], [6.207, -7.166, 5.5], [6.207, -1.792, 5.5], [3.104, -1.792, 5.5], [0.001, -1.792, 5.5], [7.758, -4.479, 5.5], [4.656, -9.854, 5.5], [4.655, -8.062, 6.71], [1.552, -8.062, 6.71], [-1.551, -8.062, 6.71], [6.206, -5.375, 6.71], [3.104, -5.375, 6.71], [0.001, -5.375, 6.71], [-3.102, -5.375, 6.71], [7.758, -2.688, 6.71], [4.655, -2.688, 6.71], [1.552, -2.688, 6.71], [-1.551, -2.688, 6.71], [0.001, -0.0, 6.71], [1.551, -6.27, 7.956], [-1.551, -6.27, 7.956], [6.206, -8.957, 7.956], [3.103, -3.583, 7.956], [0.0, -3.583, 7.956], [7.757, -6.27, 7.956], [4.654, -6.27, 7.956], [0.0, -8.957, 7.956], [1.551, -0.896, 7.956], [9.308, -3.583, 7.956], [6.206, -3.583, 7.956], [3.103, -8.957, 7.956], [3.094, -7.17, 10.424], [0.005, -7.161, 10.44], [-3.087, -7.164, 10.43], [4.647, -4.476, 10.428], [1.553, -4.47, 10.44], [-1.542, -4.475, 10.429], [6.204, -7.171, 10.417], [6.204, -1.794, 10.435], [3.114, -1.784, 10.443], [0.015, -1.788, 10.43], [7.758, -4.481, 10.424], [4.658, -9.86, 10.424], [4.649, -8.077, 11.648], [1.551, -8.064, 11.668], [-1.529, -8.052, 11.679], [6.193, -5.382, 11.651], [3.09, -5.372, 11.663], [0.004, -5.363, 11.675], [7.765, -8.063, 11.652], [7.76, -2.698, 11.661], [4.657, -2.682, 11.676], [1.563, -2.672, 11.679], [9.313, -5.371, 11.655], [6.227, -10.75, 11.659], [1.546, -6.275, 12.897], [-1.542, -6.258, 12.903], [6.215, -8.96, 12.869], [3.109, -3.577, 12.9], [0.006, -3.565, 12.893], [7.75, -6.277, 12.856], [4.63, -6.29, 12.848], [0.016, -8.951, 12.925], [1.585, -0.875, 12.903], [9.33, -3.582, 12.87], [6.202, -3.593, 12.878], [3.098, -8.97, 12.881], [3.177, -12.552, 14.977], [4.678, -9.851, 15.021], [1.474, -15.207, 14.991], [6.302, -12.454, 15.048], [7.737, -9.746, 15.095], [4.625, -15.105, 15.035], [9.369, -12.584, 15.112], [10.799, -9.82, 15.134], [7.744, -15.22, 15.04], [1.603, -9.967, 15.102], [13.865, -9.937, 15.078], [10.871, -15.341, 15.015], [2.598, -12.357, 17.534], [3.408, -9.412, 17.414], [4.325, -6.452, 17.336], [5.22, -13.276, 17.359], [6.096, -10.352, 17.371], [6.973, -7.38, 17.489], [8.012, -13.708, 17.364], [8.842, -10.917, 17.384], [9.655, -8.154, 17.436], [10.802, -14.176, 17.408], [11.57, -11.403, 17.408], [12.41, -8.648, 17.371], [4.451, -11.306, 19.52], [5.097, -8.395, 19.52], [1.09, -13.545, 19.52], [7.166, -11.978, 19.52], [7.812, -9.067, 19.52], [3.804, -14.217, 19.52], [9.881, -12.65, 19.52], [10.527, -9.738, 19.52], [6.52, -14.889, 19.52], [1.736, -10.634, 19.52], [13.242, -10.41, 19.52], [9.234, -15.56, 19.52], [2.77, -12.426, 21.57], [3.417, -9.514, 21.57], [4.063, -6.604, 21.57], [5.485, -13.097, 21.57], [6.132, -10.186, 21.57], [6.778, -7.275, 21.57], [8.2, -13.769, 21.57], [8.846, -10.858, 21.57], [9.493, -7.947, 21.57], [10.915, -14.441, 21.57], [11.562, -11.53, 21.57], [12.208, -8.619, 21.57]]}, "work_of_adhesion_is_capped": "The calculated work to part is larger than the metal's own work of cohesion, so the work of adhesion is the latter. The work to part is the interface's, and a margin of under about 0.1 J/m² doesn't settle which would break first.", "notes_on_the_results": {"warnings": ["The first layer's atoms have moved sideways against one another by 1.1 Å in rms, so that layer has turned or rearranged under the rest of the film, and the results are for that structure. In PET-MAD this placing takes 3.80 J/m² to part, against a median of 3.63 for all 16."]}, "run_times": ["search of a film's placings with PET-MAD (120 atoms): 71 s on 16 vCPUs (Intel Xeon).", "r²SCAN+rVV10 relaxation of a slab, 6 runs (48 to 120 atoms): 55 to 1,707 s each on 16 vCPUs (AMD EPYC, Intel Xeon)."]}